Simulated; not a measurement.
{"formula": "CuPtSbSe3", "space_group": "P2_12_12_1", "property": "effective masses", "method": {"name": "r²SCAN without spin–orbit coupling or phonons, as the bare bands' conductivity masses, averaged over each edge's carriers at 300 K", "program": "The DFT code and BoltzTraP2 26.3.1"}, "notes": ["A carrier's mass is the harmonic mean over directions.", "The distance to the next band is the least at one k-point, among the states within 0.1 eV of the edge.", "Spin–orbit coupling on its heavy atoms can change the masses markedly.", "Coordinates of k are in the reciprocal axes of the conventional cell.", "The remaining notes are on the crystal's structure and ground state.", "r²SCAN puts Cu's and Ag's filled d levels too high, so such a compound's gap is typically 0.6 to 1.1 eV too narrow, and can close."], "caution": "Some of these results are doubtful; see the notes after them.", "structure": {"cell": {"a": 5.078, "b": 7.986, "c": 13.235}, "sites": [["Cu", "4a", 0.033, 0.1142, 0.4435], ["Pt", "4a", 0.0165, 0.6403, 0.7471], ["Sb", "4a", 0.0917, 0.1287, 0.1406], ["Se", "4a", 0.2369, 0.1392, 0.9146], ["Se", "4a", 0.2447, 0.6295, 0.9119], ["Se", "4a", 0.2523, 0.6165, 0.2013]], "relaxed_in": "r²SCAN", "starting_structure": "a calculated one from the Open Quantum Materials Database"}, "values": {"electron_mass_mₑ": 0.41, "electron_masses_by_direction_mₑ": {"along b": 0.32, "along c": 0.47, "along a": 0.48}, "electron_density_of_states_mass_mₑ": 0.67, "effective_density_of_conduction_states_at_300_K_per_cm3": 1.4e+19, "conduction_bottom_at": "near k = (0.31, 0, 0)", "distance_to_the_next_conduction_band_eV": 0.17, "hole_mass_mₑ": 0.92, "hole_masses_by_direction_mₑ": {"along b": 0.8, "along c": 0.89, "along a": 1.1}, "hole_density_of_states_mass_mₑ": 2.7, "effective_density_of_valence_states_at_300_K_per_cm3": 1.1e+20, "valence_top_at": "Γ", "distance_to_the_next_valence_band_eV": 0.0}, "ground_state": {"method": "r²SCAN", "program": "dft", "energy_above_hull_meV_per_atom": 20, "magnetic_order": "none"}, "notes_on_the_results": {"notes": ["HSE06 puts the valence top near k = (0.44, 0.2, 0), so the holes' masses may differ from these.", "With spin–orbit coupling the valence top is at a point near k = (0.34, 0, 0), so the holes' masses may differ from these.", "The gap of these bands, 0.55 eV, is well under HSE06's with spin–orbit coupling, 0.94, so their edges may be other states than the real ones, or have other shapes.", "The remaining notes are on the crystal's structure and ground state.", "The ground state's band edges weren't searched for again with spin–orbit coupling, so its gap with that may be too wide."], "on_the_method": {"known_error": "These bands' gap is far from HSE06's, which our tests don't cover, and a light band's mass can then be off by a factor of two or more."}}, "run_times": {"this_property": ["r²SCAN single point with band energies, 6 runs (24 atoms, 48 k-points): from 22 s (bands at 30 k-points) to 3.7 min (bands at 252 k-points) on 16 vCPUs, summing to 11 min.", "BoltzTraP2, band interpolation and Boltzmann transport (24 atoms, 9 bands, 657 irreducible k-points): 19 s on 4 vCPUs (AMD EPYC).", "Together these used 3.0 vCPU-hours."]}}